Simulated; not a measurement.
{"formula": "YbPO4", "space_group": "I4_1/amd", "property": "relaxed structure and ground state", "method": {"name": "LAK", "program": "VASP 6.6.1", "in_general": "The crystal is relaxed with density functional theory in VASP, a plane-wave PAW code, using LAK, a meta-GGA functional, with spin. DFT starts from a learned potential's guess (PET-MAD or PET-OMat) where that lies near the starting structure, and from the starting structure too where the guess goes far. A few collinear magnetic orders are tried wherever a moment survives, and the relaxation keeps the starting symmetry unless such an order lowers it. All this is at 0 K, for perfectly ordered crystals, without zero-point energy, spin–orbit coupling, a Hubbard U or long-range dispersion forces. VASP gives the energies, forces and stresses, and our own optimiser moves the atoms and the cell, with the stress corrected for the finite cutoff."}, "notes": ["Yb's 4f electrons are in the valence. Functionals often place such levels poorly, and we haven't tested LAK on them."], "caution": "Some of these results are doubtful; see the notes after them.", "structure": {"origin_choice": 2, "cell": {"a": 6.862, "c": 6.009}, "sites": [["Yb", "4a", 0, 0.75, 0.125], ["P", "4b", 0, 0.25, 0.375], ["O", "16h", 0, 0.0749, 0.215]], "relaxed_in": "LAK", "starting_structure": "a measured one from the Crystallography Open Database", "before_relaxation": {"space_group": "I4_1/amd", "origin_choice": 2, "cell": {"a": 6.809, "c": 5.964}, "sites": [["Yb", "4a", 0, 0.75, 0.125], ["P", "4b", 0, 0.25, 0.375], ["O", "16h", 0, 0.074, 0.215]]}}, "values": {"volume_Å3_per_atom": 11.79, "density_g_per_cm3": 6.29, "formation_energy_eV_per_atom": -3.125, "band_gap_eV": 1.19, "least_direct_gap_eV": 1.19, "magnetic_order": "antiferromagnetic", "net_spin_moment_μB_per_formula_unit": 0.0, "largest_atomic_spin_moment_μB": 0.98}, "measured": ["Measured at an unlisted temperature: a = 6.809 Å and c = 5.964 Å (Ni et al., American Mineralogist 80, 21, 1995; COD 9001660). The relaxed volume is 2.3% larger. In the measured cell, the relaxed fractional coordinates put every atom within 0.01 Å of its measured place."], "notes_on_the_results": {"notes": ["Relaxed YbPO₄: space group I4_1/amd, 12 atoms in the primitive cell, 11.79 Å³ per atom, 6.29 g/cm³", "Neighbours: Yb has 8 O (4 at 2.29 and 4 at 2.37 Å) [distorted YbO₈ triangular dodecahedron]. P has 4 O at 1.54 Å. O has 1 P at 1.54 Å and 2 Yb at 2.29 and 2.37 Å. The shortest Yb–Yb distance is 3.75 Å.", "Formation energy: −3.125 eV per atom, from fcc Yb (space group Fm-3m), black P (space group Cmce; measured enthalpies usually start from red P or else from white P, which lies higher) and O₂ molecules.", "Magnetism: undecided, since the states that were compared may fill their orbitals differently. The results here are for the one that ends lowest, which is antiferromagnetic, with no net moment. Spins are opposed in half of the Yb–Yb pairs at 3.75 Å. The spins form (110) layers 2.4 Å apart, two up and two down. The moments within atomic spheres, whose radii are about 0.4 of each atom's shortest bond and so grow with it, are Yb ±0.98 μB.", "This is the lowest state found from 11 collinear starts (one more did not converge). On the structure to which parallel spins first relaxed, rougher runs with fewer k-points give the states these energies in meV per Yb, by the share of Yb–Yb pairs that are opposed: this order (half at 3.75 Å and half at 5.71 Å), −359; 1/4 at 3.75 Å and half at 5.71 Å, −345; 3/4 at 3.75 Å and half at 5.71 Å, −249; half at 3.75 Å and all at 5.71 Å, −245; parallel, 0; all at 3.75 Å and none at 5.71 Å, +14.6. With the full k-points, this state lies 14.2 meV per Yb below parallel spins. Relaxing this state failed or led to another, so its structure is not its own minimum. The list leaves out the state without moments, which lies at +487. In the list, the states at 0 and +14.6 are metals.", "In our runs on such 4f spins, the parallel order and the best opposed one mostly lie within a few meV, so a difference this large probably comes from another filling of the 4f orbitals. It isn't counted as a coupling of the spins, and the order is in doubt.", "Parallel spins gain 340 meV per Yb on leaving the crystal's symmetry, under which the electrons share a degenerate level's orbitals equally. That comes from filling some of those orbitals rather than others, together with the distortion, and mostly from the filling if the atoms hardly move. The comparison of the orders allows for it.", "Spin–orbit coupling, which is left out here, splits an f shell's levels by itself, so the real crystal may have no such gain and no such distortion.", "The list is from before parallel spins gained 340 meV per Yb, so its differences hold much of that gain, and aren't couplings of the spins.", "Band gap (LAK): 1.19 eV, direct. That is in the zone of the magnetic cell, which is twice as large as the crystal's primitive cell and folds its bands."], "on_the_method": {"caveats": ["In our runs on such 4f spins, the parallel order and the best opposed one mostly lie within a few meV, so a difference this large probably comes from another filling of the 4f orbitals. It isn't counted as a coupling of the spins, and the order is in doubt."]}}, "run_times": {"this_calculation": ["VASP, LAK single point, 12 runs (light settings): from 4.7 min (12 atoms, 5×5×5 k-mesh) to 5.1 h (24 atoms, 48 k-points, spin-polarised) on 4 vCPUs (AMD EPYC), summing to 11 h.", "VASP, LAK single point, 6 runs (spin-polarised): from 44 min (12 atoms, 144 k-points) to 4.3 h (24 atoms, 81 k-points) on 16 vCPUs, summing to 13 h.", "The learned potential PET-OMat, finite-difference Hessian to precondition DFT's relaxation, 3 runs: from 7 s (12 atoms) to 9 s (24 atoms) on 4 vCPUs, summing to 24 s.", "VASP, LAK relaxation, 2 runs (12 atoms, spin-polarised): 59 min (32 k-points, 6 steps) and 66 min (5×5×5 k-mesh, 16 steps) on 16 vCPUs.", "VASP, LAK single point, unfinished (48 atoms, 3×3×3 k-mesh, spin-polarised, light settings): 6.0 h on 16 vCPUs (AMD EPYC).", "VASP, LAK relaxation, unfinished (24 atoms, 18 k-points, spin-polarised): 6.0 h on 16 vCPUs (AMD EPYC).", "VASP, LAK single point with band energies (24 atoms, 81 k-points, bands at 121 k-points, spin-polarised): 4.9 h on 16 vCPUs (AMD EPYC).", "Together these used 552 vCPU-hours."]}}